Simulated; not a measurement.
{"material": "amorphous HfSiO₄", "defect": "Ge in place of Si", "method": "These results are calculated by density functional theory, in the hybrid HSE06 unless a key names another functional. The film is modelled by 6 periodic cells, with no surface, which were chosen from 8 for a low energy, a wide gap and few dangling bonds. First the learned potential PET-MAD-S 1.6 quenched them from the melt at about 70 K/ps, with springs to keep hot anions from pairing. r²SCAN then aged each by keeping whichever of over 100 local disturbances lowered it, and r²SCAN+rVV10 relaxed it to zero stress. Plain r²SCAN then relaxed its atoms once more. Each site is a random Si atom of a cell. The film only relaxes about the defect, and isn't melted or annealed with it, so an impurity that was there during growth may be bonded otherwise. Our plane-wave PAW DFT code relaxed each charge at fixed volume and spin, first in r²SCAN (500 eV) from distorted starts and from the neighbouring charges' structures, and then in HSE06 (450 eV) from the best of those, at Γ. Spin–orbit coupling and zero-point motion are left out. Charged cells have Kumagai and Oba's correction, and vertical levels that of Gake et al., both in our own code, with the film's dielectric constants from perturbation theory in r²SCAN, at Γ in one to three of its cells.", "known_error": "In our tests, mostly on vacancies, H and main-group guests in oxides and nitrides, a site's thermodynamic level in HSE06 moved by 0.05 eV in VASP at the same structures (root mean square), by 0.2 in a cell four times as large, and by 0.2 with 60% more starts, which moved a mean of six sites by 0.1. Most hardly moved, and a few by 1 eV or more. Those starts moved HSE06's vertical levels by 0.4 eV, and formation energies in both HSE06 and r²SCAN by 0.2, apart from two sites in Si₃N₄. Where we compared them, HSE06's gaps of such cells lay from about 1.5 eV under measured ones (SiO₂ and AlN) to about 1 over (Nb₂O₅), so whether a level near an edge is in a real film's gap isn't settled.", "check_against_measurements": "In HSE06, eleven vertical levels in amorphous oxides were 0.9 eV from measured absorption, photoemission and detrapping energies (root mean square), which misses our bar of 0.6, though an absorption also has the attraction that these leave out. The error in a change was 1.2 eV, against 2.1 for predicting none. HSE06's thermodynamic levels in two silicate glasses failed against redox potentials in melts: under 80% of pairs were in order, and changes were worse than predicting none. A melt compensates each charge and these cells don't, and the errors follow the defect's charge, by about 1 eV for each unit.", "definitions": "A level is the Fermi level at which two relaxed charges are equal in energy, whatever barrier lies between them. A vertical level keeps the atoms of its first charge, and has no attraction between electron and hole. Each method's edges are its own highest filled and lowest empty levels of the same cell with nothing added. They can be tail states, and they and the film's own traps can lie on the miscoordinated atoms that a fast quench leaves. U is the level at which a charge gains an electron less that at which it loses one. It is given only at sites where every carrier is on or beside the defect, and the spin on the Ge changes in both steps with no bond between anions made or broken, so its mean needn't be the difference of the mean levels. A carrier counts as spread if under about half of it lies in a sphere of 15 atoms' volume. So small a cell can't hold a shallow, hydrogen-like state. A state with no unpaired electron is spin-restricted. Each method has its own state of each charge, which is the lowest that it found, except that one with a spread carrier has to be 0.7 eV lower to count, and one with a carrier trapped elsewhere 0.5 eV. Charges that weren't tried can be lower, as the film itself can trap further carriers. A bond is any contact within 0.45 Å of the covalent radii's sum that no third atom bridges at over 80°. Formation energies have the Fermi level at the method's own valence edge, and exchange atoms with Ge and Si. They leave out what the glass itself gained, where undoing the defect shows a gain. If the Ge held all the change, its formal valence would be the charge plus 4.", "charges_tried": ["+1", "0", "−1", "−2"], "sites": 6, "levels": [{"charges": "+1/0", "above_valence_edge_in_hse06_ev": {"mean": 0.69, "standard_deviation": 0.3, "sites": 6}, "below_conduction_edge_in_hse06_ev": {"mean": 5.25, "standard_deviation": 0.35, "sites": 6}, "above_valence_edge_by_site_in_hse06_ev": [0.82, 0.15, 0.75, 0.89, 0.56, 0.99], "above_valence_edge_where_all_carriers_are_on_or_beside_the_defect_in_hse06_ev": {"mean": 0.15, "sites": 1}, "above_valence_edge_in_r2scan_ev": {"mean": 0.07, "standard_deviation": 0.17, "sites": 6}, "notes_on_hse06": ["At 5 of the 6 sites a carrier lies mainly on the film's atoms beyond the defect's first neighbours at charge +1, in a trap that the film has anyway or that the defect made.", "At 1 of the 6 sites the spin changes on the atoms beside the Ge, and hardly on the Ge itself."]}, {"charges": "0/−1", "above_valence_edge_in_hse06_ev": {"mean": 5.1, "standard_deviation": 0.32, "sites": 6}, "below_conduction_edge_in_hse06_ev": {"mean": 0.84, "standard_deviation": 0.28, "sites": 6}, "above_valence_edge_by_site_in_hse06_ev": [5.18, 5.43, 5.41, 5.01, 4.59, 4.96], "above_valence_edge_in_r2scan_ev": {"mean": 4.12, "standard_deviation": 0.31, "sites": 6}}, {"charges": "−1/−2", "above_valence_edge_in_hse06_ev": {"mean": 3.4, "standard_deviation": 0.39, "sites": 6}, "below_conduction_edge_in_hse06_ev": {"mean": 2.54, "standard_deviation": 0.4, "sites": 6}, "above_valence_edge_by_site_in_hse06_ev": [3.68, 3.76, 3.06, 3.66, 2.8, 3.44], "above_valence_edge_in_r2scan_ev": {"mean": 2.54, "standard_deviation": 0.42, "sites": 6}}, {"charges": "0/−2", "above_valence_edge_in_hse06_ev": {"mean": 4.25, "standard_deviation": 0.31, "sites": 6}, "below_conduction_edge_in_hse06_ev": {"mean": 1.69, "standard_deviation": 0.3, "sites": 6}, "above_valence_edge_by_site_in_hse06_ev": [4.43, 4.6, 4.23, 4.33, 3.7, 4.2], "above_valence_edge_in_r2scan_ev": {"mean": 3.33, "standard_deviation": 0.33, "sites": 6}}], "vertical_levels": [{"from_charge": "+1", "to_charge": "0", "above_valence_edge_in_hse06_ev": {"mean": 1.82, "sites": 1}, "below_conduction_edge_in_hse06_ev": {"mean": 4.19, "sites": 1}, "above_valence_edge_by_site_in_hse06_ev": [null, 1.82, null, null, null, null], "notes_on_hse06": ["At 5 of the 6 sites there is no value, as a carrier lay away from the defect, the orbital nearest the gap wasn't the defect's, the changed state wasn't found on it, or a calculation failed. The mean leaves such sites out."]}, {"from_charge": "−1", "to_charge": "0", "above_valence_edge_in_hse06_ev": {"mean": 2.02, "standard_deviation": 0.63, "sites": 6}, "below_conduction_edge_in_hse06_ev": {"mean": 3.92, "standard_deviation": 0.64, "sites": 6}, "above_valence_edge_by_site_in_hse06_ev": [2.22, 2.59, 1.61, 2.11, 0.98, 2.6]}, {"from_charge": "−1", "to_charge": "−2", "above_valence_edge_in_hse06_ev": {"mean": 5.71, "standard_deviation": 0.57, "sites": 6}, "below_conduction_edge_in_hse06_ev": {"mean": 0.23, "standard_deviation": 0.59, "sites": 6}, "above_valence_edge_by_site_in_hse06_ev": [6.07, 6.28, 5.16, 5.74, 4.88, 6.13], "notes_on_hse06": ["At 3 of the 6 sites it lies within the conduction band."]}, {"from_charge": "−2", "to_charge": "−1", "above_valence_edge_in_hse06_ev": {"mean": 1.51, "standard_deviation": 0.25, "sites": 5}, "below_conduction_edge_in_hse06_ev": {"mean": 4.43, "standard_deviation": 0.25, "sites": 5}, "above_valence_edge_by_site_in_hse06_ev": [1.75, 1.63, 1.6, 1.1, null, 1.48], "notes_on_hse06": ["At 1 of the 6 sites there is no value, as a carrier lay away from the defect, the orbital nearest the gap wasn't the defect's, the changed state wasn't found on it, or a calculation failed. The mean leaves such sites out."]}], "u_by_charge_in_hse06_ev": {"−1": {"mean": -1.7, "standard_deviation": 0.35, "sites": 6}}, "states_in_hse06": [{"charge": "+1", "sites_by_where_its_carriers_lie": {"some trapped elsewhere in the film": 5, "on or beside the defect": 1}, "sites_where_it_is_the_lowest_of_the_charges_tried_somewhere_in_the_gap": 6, "sites_by_unpaired_electrons": {"1": 6}, "sites_by_element_with_most_spin": {"O": 6}, "the_guests_spin_and_bonds_are_of": "the 1 of these sites with no carrier elsewhere", "spin_on_the_added_Ge_where_the_state_has_unpaired_electrons": {"mean": -0.01, "sites": 1}, "bonds_of_the_added_Ge": {"O": {"mean_number": 4.0, "mean_length_angstrom": 1.74}}, "formation_energy_in_r2scan_ev": {"mean": 3.8, "standard_deviation": 0.16, "sites": 6}}, {"charge": "0", "sites_where_it_is_the_lowest_of_the_charges_tried_somewhere_in_the_gap": 6, "sites_by_unpaired_electrons": {"0": 6}, "bonds_of_the_added_Ge": {"O": {"mean_number": 4.0, "mean_length_angstrom": 1.73}}, "formation_energy_in_r2scan_ev": {"mean": 3.87, "standard_deviation": 0.07, "sites": 6}}, {"charge": "−1", "sites_by_where_its_carriers_lie": {"on or beside the defect": 6}, "sites_where_it_is_the_lowest_of_the_charges_tried_somewhere_in_the_gap": 0, "sites_by_unpaired_electrons": {"1": 6}, "sites_by_element_with_most_spin": {"Ge": 6}, "spin_on_the_added_Ge_where_the_state_has_unpaired_electrons": {"mean": 0.51, "standard_deviation": 0.06, "sites": 6}, "bonds_of_the_added_Ge": {"O": {"mean_number": 3.8, "mean_length_angstrom": 1.85}}, "formation_energy_in_r2scan_ev": {"mean": 7.99, "standard_deviation": 0.35, "sites": 6}}, {"charge": "−2", "sites_by_where_its_carriers_lie": {"on or beside the defect": 6}, "sites_where_it_is_the_lowest_of_the_charges_tried_somewhere_in_the_gap": 6, "sites_by_unpaired_electrons": {"0": 6}, "bonds_of_the_added_Ge": {"O": {"mean_number": 3.0, "mean_length_angstrom": 1.86}, "Hf": {"mean_number": 0.3, "mean_length_angstrom": 2.83}, "Si": {"mean_number": 0.2, "mean_length_angstrom": 2.62}}, "formation_energy_in_r2scan_ev": {"mean": 10.53, "standard_deviation": 0.68, "sites": 6}}], "film": {"cells": 6, "atoms_in_a_cell": {"Hf": 18, "O": 72, "Si": 18}, "atoms_of_all_its_cells_by_number_of_bonds_in_r2scan": {"Hf": {"5": 20, "6": 59, "7": 25, "8": 4}, "O": {"2": 219, "3": 196, "4": 17}, "Si": {"4": 107, "5": 1}}, "density_in_r2scan_rvv10_g_per_cm3": 5.42, "static_dielectric_constant_in_r2scan": 9.19, "electronic_dielectric_constant_in_r2scan": 3.09, "gap_in_hse06_ev": 5.94, "gap_in_r2scan_ev": 4.77, "cells_found_to_trap_one_hole_stably_with_nothing_added_in_hse06": "6 of 6", "level_of_that_hole_above_valence_edge_in_hse06_ev": {"mean": 0.82, "standard_deviation": 0.19, "sites": 6}, "cells_found_to_trap_one_electron_stably_with_nothing_added_in_hse06": "6 of 6", "level_of_that_electron_above_valence_edge_in_hse06_ev": {"mean": 5.36, "standard_deviation": 0.13, "sites": 6}}, "run_times": ["a batch of r²SCAN relaxations in our DFT code, 104 runs (108 atoms): 13 to 1,557 s each on 16 vCPUs (AMD EPYC).", "a batch of HSE06 relaxations in our DFT code, 38 runs (108 atoms): 52 to 1,680 s each on 16 vCPUs (AMD EPYC).", "a batch of HSE06 single points in our DFT code, 6 runs (108 atoms): 167 to 275 s each on 16 vCPUs (AMD EPYC)."]}